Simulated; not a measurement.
{"formula": "ZnNiFeF6", "space_group": "P4_2nm", "property": "phonon spectrum", "method": {"name": "harmonic phonons by finite displacements in r²SCAN+U", "program": "The DFT code for the forces and phonopy 4.13 for the interpolation, with our own scripts for the force constants and sums", "known_error": "In our tests of r²SCAN on magnetic insulators, mostly with a U, the highest optical frequency at Γ, without any longitudinal shift, was typically 1% from the measured one and at worst 35% (17 crystals), and the entropy, which lacks the spins' part, up to 22% too low (4)."}, "notes": ["The force constants are from frozen waves at 6 distinct wavevectors, on a superlattice that is at least 9 Å across.", "The LO–TO splitting is from Born charges and ε∞ found by perturbation theory with PBEsol+U, on the crystal as relaxed in PBEsol+U, with a U of 3.5 eV on Fe and 6.2 eV on Ni, so the longitudinal modes and the highest frequency are less sure than the rest.", "The optical frequencies at Γ are without the shift of the longitudinal modes.", "On a superlattice under 10 Å across the displacements may be off by 5% or more, since it has few of the long waves on which they rest.", "The sums over the modes are given whether or not the crystal survives to each temperature, and leave out anharmonicity, thermal expansion and the spins' part.", "The forces are those of its calculated ferrimagnetic order at 0 K.", "An instability between the calculated wavevectors could be missed, as could a weak one to a uniform strain.", "The Debye temperature is that of a Debye spectrum with the same mean frequency, and can lie far from the usual one, which rests on the sound waves.", "The dispersion's lines are in the reciprocal axes of the conventional cell, and run from Γ up to the wave that doubles the primitive cell. A point with * is interpolated, which is least sure for the lowest branches, and can make a real mode imaginary. At ζ = 0 the longitudinal modes have their shift for that direction. On a superlattice under 10 Å across, a low mode with * can be off by half or more, as one was in our test of HfVGe.", "The remaining notes are on the crystal's structure and ground state.", "In our tests on five chlorides and bromides, the gap in r²SCAN with a U was up to 1.5 eV too narrow. We have tested no fluoride, whose gap may be several eV too narrow.", "r²SCAN+U can choose the wrong magnetic order, or give one to a crystal that really has none."], "caution": "The crystal's structure or ground state is in some doubt; see the notes after the results.", "structure": {"cell": {"a": 4.691, "c": 9.511}, "sites": [["Zn", "2a", 0, 0, 0], ["Ni", "2a", 0, 0, 0.3345], ["Fe", "2a", 0, 0, 0.6676], ["F", "4c", 0.1947, 0.1947, 0.1688], ["F", "4c", 0.1981, 0.1981, 0.4953], ["F", "4c", 0.2002, 0.2002, 0.8382]], "relaxed_in": "r²SCAN+U (U = 2.4 eV on Ni and 2.5 eV on Fe)", "starting_structure": "a calculated one from the Alexandria database"}, "values": {"has_imaginary_modes": false, "highest_frequency_cm-1": 529, "optical_frequencies_at_gamma_cm-1": [60, 94, 94, 106, 106, 121, 138, 150, 158, 158, 174, 174, 188, 188, 203, 203, 205, 205, 216, 227, 231, 231, 234, 243, 258, 267, 267, 271, 271, 320, 320, 327, 328, 328, 352, 362, 368, 370, 377, 386, 386, 399, 405, 405, 417, 417, 464, 474, 486, 499, 520], "highest_longitudinal_frequency_at_gamma_cm-1": 527, "frequencies_at_zone_boundary_cm-1": {"Z": [48, 48, 52, 52, 86, 86, 112, 112, 132, 132, 164, 164, 171, 171, 178, 178, 180, 180, 186, 186, 188, 188, 237, 237, 249, 249, 260, 260, 269, 269, 278, 278, 304, 304, 337, 337, 354, 354, 370, 370, 385, 385, 386, 386, 408, 408, 415, 415, 468, 468, 486, 486, 514, 514], "M": [75, 75, 87, 87, 103, 103, 111, 111, 144, 144, 152, 152, 152, 152, 165, 165, 169, 169, 181, 181, 218, 218, 230, 230, 235, 235, 263, 263, 269, 269, 311, 311, 328, 328, 333, 333, 337, 337, 339, 339, 358, 358, 385, 385, 405, 405, 416, 416, 476, 476, 486, 486, 490, 490], "A": [80, 80, 88, 88, 94, 94, 143, 148, 150, 152, 156, 157, 157, 160, 162, 162, 164, 165, 166, 171, 187, 187, 198, 198, 260, 261, 281, 281, 292, 292, 297, 297, 316, 316, 323, 327, 333, 344, 349, 349, 353, 362, 384, 384, 406, 406, 414, 414, 475, 476, 484, 487, 492, 492], "X": [93, 93, 111, 111, 118, 118, 128, 128, 130, 130, 140, 140, 165, 165, 171, 171, 177, 177, 196, 196, 203, 203, 211, 211, 254, 254, 256, 256, 268, 268, 274, 274, 309, 309, 321, 321, 331, 331, 339, 339, 357, 357, 392, 392, 425, 425, 428, 428, 470, 470, 485, 485, 527, 527], "R": [103, 103, 107, 107, 119, 119, 126, 126, 130, 130, 154, 154, 166, 166, 171, 171, 184, 184, 188, 188, 195, 195, 205, 205, 236, 236, 253, 253, 282, 282, 298, 298, 299, 299, 313, 313, 332, 332, 348, 348, 352, 352, 406, 406, 410, 410, 429, 429, 461, 461, 504, 504, 518, 518]}, "dispersion_cm-1": {"(ζ, 0, 0)": {"ζ = 0": [0, 0, 0, 60, 94, 94, 106, 107, 121, 138, 150, 158, 160, 174, 177, 188, 203, 203, 205, 205, 216, 222, 227, 231, 234, 236, 243, 258, 267, 267, 271, 274, 320, 320, 327, 328, 328, 352, 362, 368, 370, 377, 386, 388, 399, 405, 405, 417, 464, 474, 486, 499, 520, 527], "ζ = 1/4*": [49, 73, 85, 96, 96, 105, 108, 120, 123, 127, 145, 153, 165, 167, 177, 181, 187, 192, 193, 208, 210, 220, 222, 228, 232, 240, 255, 263, 268, 268, 271, 274, 312, 321, 324, 327, 333, 337, 337, 346, 354, 369, 377, 406, 406, 414, 434, 443, 460, 462, 482, 496, 523, 528], "ζ = 1/2": [93, 93, 111, 111, 118, 118, 128, 128, 130, 130, 140, 140, 165, 165, 171, 171, 177, 177, 196, 196, 203, 203, 211, 211, 254, 254, 256, 256, 268, 268, 274, 274, 309, 309, 321, 321, 331, 331, 339, 339, 357, 357, 392, 392, 425, 425, 428, 428, 470, 470, 485, 485, 527, 527]}, "(ζ, ζ, 0)": {"ζ = 0": [0, 0, 0, 60, 94, 94, 106, 107, 121, 138, 150, 158, 160, 174, 177, 188, 203, 203, 205, 205, 216, 222, 227, 231, 234, 236, 243, 258, 267, 267, 271, 274, 320, 320, 327, 328, 328, 352, 362, 368, 370, 377, 386, 388, 399, 405, 405, 417, 464, 474, 486, 499, 520, 527], "ζ = 1/4*": [50, 68, 91, 103, 113, 113, 119, 123, 130, 138, 147, 149, 159, 165, 166, 179, 179, 183, 187, 191, 205, 214, 224, 230, 235, 253, 254, 257, 268, 269, 272, 296, 309, 315, 327, 327, 332, 333, 342, 353, 360, 372, 385, 386, 405, 417, 432, 434, 457, 468, 487, 497, 507, 523], "ζ = 1/2": [75, 75, 87, 87, 103, 103, 111, 111, 144, 144, 152, 152, 152, 152, 165, 165, 169, 169, 181, 181, 218, 218, 230, 230, 235, 235, 263, 263, 269, 269, 311, 311, 328, 328, 333, 333, 337, 337, 339, 339, 358, 358, 385, 385, 405, 405, 416, 416, 476, 476, 486, 486, 490, 490]}, "(0, 0, ζ)": {"ζ = 0": [0, 0, 0, 60, 94, 94, 106, 106, 121, 138, 150, 158, 158, 174, 174, 188, 188, 203, 203, 205, 205, 216, 227, 231, 231, 237, 243, 259, 267, 267, 271, 271, 320, 320, 328, 328, 351, 362, 368, 370, 374, 386, 386, 399, 405, 405, 417, 417, 464, 474, 479, 489, 501, 520], "ζ = 1/4*": [25, 25, 57, 68, 75, 75, 107, 122, 122, 149, 160, 160, 162, 165, 174, 174, 187, 187, 196, 196, 196, 212, 231, 240, 240, 242, 247, 265, 265, 271, 274, 274, 311, 311, 334, 334, 351, 359, 369, 370, 377, 385, 385, 395, 406, 406, 416, 416, 464, 475, 480, 488, 506, 519], "ζ = 1/2": [48, 48, 52, 52, 86, 86, 112, 112, 132, 132, 164, 164, 171, 171, 178, 178, 180, 180, 186, 186, 188, 188, 237, 237, 249, 249, 260, 260, 269, 269, 278, 278, 304, 304, 337, 337, 354, 354, 370, 370, 385, 385, 386, 386, 408, 408, 415, 415, 468, 468, 486, 486, 514, 514]}}, "density_of_states": {"bin_width_cm-1": 40, "percent_of_modes": [0, 2, 10, 11, 15, 7, 11, 7, 12, 5, 8, 4, 6, 1]}, "mean_frequency_cm-1": 269, "mean_frequency_by_element_cm-1": {"Zn": 191, "Ni": 234, "Fe": 220, "F": 296}, "debye_temperature_of_the_mean_frequency_K": 515, "widest_gap_cm-1": 0, "zero_point_energy_meV_per_atom": 50.0, "vibrational_free_energy_meV_per_atom": {"50 K": 50, "100 K": 48, "200 K": 37, "298 K": 17, "600 K": -85, "1000 K": -277}, "vibrational_entropy_J_per_K_mol_atoms": {"50 K": 1.4, "100 K": 5.8, "200 K": 15.7, "298 K": 23.6, "600 K": 39.6, "1000 K": 52.0}, "isochoric_heat_capacity_J_per_K_mol_atoms": {"50 K": 3.4, "100 K": 10.1, "200 K": 18.1, "298 K": 21.3, "600 K": 23.9, "1000 K": 24.6}, "isochoric_specific_heat_at_298_K_J_per_g_K": 0.653, "mean_on_site_force_constant_N_per_m": {"Zn": 174, "Ni": 230, "Fe": 195, "F": 116}, "rms_displacement_along_one_axis_at_298_K_Å": {"Zn": 0.083, "Ni": 0.077, "Fe": 0.081, "F": 0.104}, "rms_displacement_along_one_axis_at_0_K_Å": {"Zn": 0.042, "Ni": 0.04, "Fe": 0.042, "F": 0.062}, "rms_displacement_by_axis_at_298_K_Å": {"Zn": {"c": 0.077, "perpendicular to c": 0.086}, "Ni": {"c": 0.073, "perpendicular to c": 0.079}, "Fe": {"c": 0.075, "perpendicular to c": 0.083}, "F": {"c": 0.091, "perpendicular to c": 0.111}}}, "ground_state": {"method": "r²SCAN+U", "program": "dft", "energy_above_hull_meV_per_atom": 4, "magnetic_order": "ferrimagnetic", "kind_of_order_is_decided_in_this_method": false}, "notes_on_the_results": {"notes": ["The zone's boundary is listed only where a wave doubles the cell. The softest mode there has 37% of its kinetic energy on F, 23% on Zn, 20% on Ni and 19% on Fe, and moves the atoms mostly perpendicular to c.", "The spectrum has no gap wider than 6 cm⁻¹.", "The remaining notes are on the crystal's structure and ground state.", "The magnetic order is undecided, since the lowest states are too close to rank with confidence.", "The gap depends on the order: in r²SCAN+U and on the same k-points, another state, with opposed spins and no net moment, has a gap that is 0.14 eV wider."]}, "run_times": {"this_property": ["r²SCAN+U single point (18 atoms, 128 k-points, spin-polarised): 53 s on 4 vCPUs (AMD EPYC).", "r²SCAN+U single point, 73 runs (spin-polarised): from 31 s (18 atoms, 128 k-points) to 3.2 min (36 atoms, 64 k-points) on 16 vCPUs, summing to 2.0 h.", "PBEsol+U single point, 5 runs (18 atoms, spin-polarised): from 7 s (32 k-points, light settings) to 19 s (75 k-points) on 4 vCPUs (AMD EPYC), summing to 60 s.", "PBEsol+U search for the lowest filling of the orbitals, 2 runs (18 atoms, 18 k-points, spin-polarised, light settings): 6 to 21 s each on 4 vCPUs (AMD EPYC).", "PBEsol+U relaxation (18 atoms, 75 k-points, spin-polarised, 5 steps): 12 s on 16 vCPUs (AMD EPYC).", "PBEsol+U single point with band energies (18 atoms, 192 k-points, bands at 59 k-points, spin-polarised): 33 s on 16 vCPUs (AMD EPYC).", "PBEsol+U single point with band energies (18 atoms, 192 k-points, bands at 3 k-points, spin-polarised): 17 s on 4 vCPUs (AMD EPYC).", "PBEsol+U DFPT permittivity and Born charges with their ground state (18 atoms, 64 k-points, spin-polarised): 1.7 min on 16 vCPUs (AMD EPYC).", "phonopy, phonon spectrum and thermal properties from given force constants (18 atoms): 6 s on 4 vCPUs (Intel Xeon).", "phonopy, phonon density of states from given force constants (18 atoms): 3 s on 4 vCPUs (Intel Xeon).", "phonopy, phonon dispersion from given force constants (18 atoms): 2 s on 4 vCPUs (Intel Xeon).", "Together these used 33 vCPU-hours."]}}